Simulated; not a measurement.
{"formula": "WFe3Ir4", "space_group": "C2/m", "property": "magnetocrystalline anisotropy and orbital moments", "method": {"name": "r²SCAN with spin–orbit coupling, in the projected form, by second variation, summed by tetrahedra, without the spins' canting", "program": "dft", "known_error": "On 20 ferromagnetic metals in our tests, given their measured structures and orders, it had the measured easy direction for 16 and the anisotropy constant within a factor of two for 10, but another order can reverse its sign. r²SCAN has no unique form for spins that can tilt. On 60 random magnets with small cells, in the DFT code but with smearing, older PAW data and coarser k-meshes, the spin–orbit part in its multicollinear form, which we trust less, differed from the projected form's by a median of 21%, and had the other sign for 6."}, "notes": ["The anisotropy field is 2K/M, the magnetic hardness is √(K/μ₀M²), and the bound on the energy product is for a coercivity as large as that field.", "The anisotropy is for 0 K, and includes the dipolar energy. We haven't tested the orbital moments against measurements.", "The remaining notes are on the crystal's structure and ground state.", "r²SCAN puts the magnetic metals Cr, Fe and Co too low in energy beside many of their compounds, so one that has been made can seem unstable, most of all where that element is among its competing phases.", "r²SCAN can give a metal moments that are too large, or that the real one lacks, and can choose the wrong order."], "caution": "Some of these results are doubtful; see the notes after them.", "structure": {"cell": {"a": 8.201, "b": 3.908, "c": 7.789, "beta": 118.42}, "sites": [["W", "2a", 0, 0, 0], ["Fe", "2c", 0, 0, 0.5], ["Fe", "4i", 0.4983, 0, 0.7494], ["Ir", "4i", 0.2486, 0, 0.8735], ["Ir", "4i", 0.2541, 0, 0.3769]], "relaxed_in": "r²SCAN", "starting_structure": "a calculated one from the Alexandria database"}, "values": {"anisotropy_constant_MJ_per_m3": 1.68, "anisotropy_energy_meV_per_magnetic_atom": 0.38, "easy_axis": "[0.29 0 1]", "hard_axis": "b", "direction_is_clear_of_the_k_point_error": true, "anisotropy_field_T": 13, "magnetic_hardness_parameter": 4.39, "bound_on_the_energy_product_kJ_per_m3": 22, "spin_magnetisation_T": 0.33, "orbital_moments_μB": {"spins along [0.29 0 1]": {"W": -0.025, "Fe1": 0.099, "Fe2": 0.084, "Ir1": 0.013, "Ir2": 0.036}, "spins along [1 0 0.20]": {"W": 0.0, "Fe1": 0.102, "Fe2": 0.088, "Ir1": 0.018, "Ir2": 0.016}}}, "ground_state": {"method": "r²SCAN", "program": "dft", "energy_above_hull_meV_per_atom": 88, "magnetic_order": "ferrimagnetic"}, "notes_on_the_results": {"notes": ["In the calculated order, spins are opposed in all of the Fe1–Fe2 pairs at 2.76 Å and in all at 3.59 Å. An element's sites are numbered as they come in the structure. The real crystal's pattern can be another.", "Spin–orbit coupling is added to the collinear state by second variation. In r²SCAN the spin moments within atomic spheres are W −0.26, Fe1 −3.12, Fe2 3.10, Ir1 0.11, Ir2 0.11 μB.", "The easiest direction is [0.29 0 1]. Spins along [1 0 0.20] cost 0.384 meV per magnetic atom more, and along b, the hardest, 0.914. The barrier between the first two is K = 1.68 MJ/m³, to within about 0.15 from the k-points and how they are summed.", "In meV per magnetic atom, the energy along [1 0 0.20] less that along [0.29 0 1] is made of +0.341 from spin–orbit coupling in second variation with smearing, +0.069 from removing the smearing and −0.026 from the dipolar fields between the atoms (without a sample's shape). Half the change in each element's spin–orbit energy is W −0.868, Fe +0.073, Ir +0.890. That splits what two elements cause together equally between them, and would add up to the first part if second order were exact. Here the shares add up to +0.096, which is far from it, so they are at best a rough guide to which element causes the anisotropy.", "Orbital moments are means over a site's atoms, projected on orthogonalised (Löwdin) atomic orbitals, in second variation, and positive where parallel to the atom's spin.", "The elements' parts nearly cancel, so second variation may be far off a self-consistent result.", "The dipolar part is summed over the spin density of the run without spin–orbit coupling. It leaves out each atom's field on itself, taking an atom to be all the points that lie nearest to it.", "In its projected form, r²SCAN sees the spin density only along the direction that is being tested, so a tilt of the spins away from that direction has no exchange field. Symmetry lets the spins cant when they lie along some of these directions. The projected form leaves out the energy of that canting, which can exceed the whole anisotropy, and reverse its sign.", "The finest k-mesh has 11,664 points. The directions' energies are summed on it by tetrahedra, which have no smearing but converge more slowly with the k-mesh. The density, the spin and orbital moments and the elements' shares have a Gaussian smearing of 0.1 eV. The PAW data and the cutoff, of 627 eV, are the defaults of the DFT code."]}, "run_times": {"this_property": ["r²SCAN single point (8 atoms, 432 k-points, spin-polarised): 64 s on 8 vCPUs (Intel Xeon).", "NumPy and SciPy, dipolar sum over the spin density: 5 s on 8 vCPUs (Intel Xeon).", "r²SCAN single point with force-theorem magnetic anisotropy, continued from the converged state, 2 runs (8 atoms, 432 k-points, spin-polarised): 17 min (3,456-point k-mesh for the non-self-consistent bands) and 27 min (11,664-point k-mesh for the non-self-consistent bands) on 8 vCPUs (Intel Xeon).", "Together these used 6.0 vCPU-hours."]}}